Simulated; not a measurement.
{"formula": "UCm3O7", "space_group": "Cmcm", "property": "Bader charges", "method": {"name": "r²SCAN+U (U = 1 eV on uranium), with Bader's analysis of the density", "program": "our DFT code", "known_error": "In our tests on over 100 crystals, our DFT code's and VASP's mean charges of an element differed by 0.01 e in the median, and by about 0.3 e at most, in perchlorates, where our DFT code's match a calculation with all the electrons."}, "notes": ["Sites are numbered by element in the order of the structure's list, and are given only where an element's atoms differ by 0.05 e or more.", "A Bader charge is not an oxidation state: in a salt it's usually smaller, and in an alloy it also counts how the atoms share the space.", "Our own script averages the atoms' charges, and gives any maximum of the density on a bond between two like atoms of a non-metal or metalloid to those atoms.", "The values leave out spin–orbit coupling.", "The remaining notes are on the crystal's structure and ground state.", "Nearly all the compounds of Cm from which the hull is built are copies of like elements' compounds, so a missing competing phase is likelier than usual.", "The ground state's moments on uranium are the spins alone, without the orbital moments that spin–orbit coupling brings. The real moments on uranium, and their order, may be quite different, or they may vanish.", "In our tests on UO₂, CeO₂ and CeF₃, the gap in r²SCAN+U was about 1 to 3 eV too narrow (against the measured gaps in Chen and Kaltsoyannis, J. Phys. Chem. C 126, 11426, 2022; Lukens et al., Chemical Science, 2023; and Itoh et al., Journal of Luminescence, 2009).", "With spin–orbit coupling a gap in r²SCAN+U is usually too narrow, so it needn't be nearer the real one than the gap without.", "r²SCAN+U can choose the wrong magnetic order, or give one to a crystal that really has none."], "values": {"mean_charges_e": {"U": 2.78, "Cm": 2.13, "O": -1.31}, "charges_of_unlike_sites_e": {"O1": -1.29, "O2": -1.35, "O3": -1.39, "O4": -1.29}, "mean_basin_volumes_Å3": {"U": 15.8, "Cm": 17.5, "O": 14.2}}, "structure": {"cell": {"a": 7.728, "b": 11.005, "c": 7.889}, "sites": [["U", "4a", 0, 0, 0], ["Cm", "4b", 0, 0.5, 0], ["Cm", "8g", 0.2332, 0.2359, 0.25], ["O", "4c", 0, 0.088, 0.25], ["O", "4c", 0, 0.3664, 0.25], ["O", "4c", 0, 0.6315, 0.25], ["O", "16h", 0.2074, 0.1241, 0.5303]], "relaxed_in": "r²SCAN+U (U = 1 eV on uranium)", "starting_structure": "a guess, made by putting other elements into another crystal's structure, with its cell estimated from like compounds, by learned potentials and a fit to DFT's volumes"}, "ground_state": {"method": "r²SCAN+U", "program": "our DFT code", "energy_above_hull_meV_per_atom": 0, "magnetic_order": "antiferromagnetic"}, "run_times": {"this_property": ["Our DFT code, r²SCAN+U single point with Bader charges (22 atoms, 128 k-points, spin-polarised): 2.7 min on 16 vCPUs (Intel Xeon)."]}}